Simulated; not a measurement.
{"formula": "Y2RhZn3", "space_group": "Cm", "property": "electric field gradients and quadrupole couplings", "method": {"name": "r²SCAN", "program": "dft", "known_error": "In our tests on 74 crystals, 83 quadrupole couplings of various elements lay typically 10% from the measured ones, and within 25% four times in five, though small ones can be far off."}, "notes": ["The gradients are for atoms at rest. Vzz is the tensor's principal value of largest size. A coupling is the size of eQVzz/h, for the isotope's tabulated quadrupole moment Q (Stone, IAEA, INDC(NDS)-0833, 2021). A site's number counts its element's sites in the structure's order."], "caution": "Some of these results are doubtful; see the notes after them.", "structure": {"cell": {"a": 10.039, "b": 4.324, "c": 6.929, "beta": 130.07}, "sites": [["Y", "2a", 0, 0, 0], ["Y", "2a", 0.102, 0, 0.6067], ["Rh", "2a", 0.3964, 0, 0.6238], ["Zn", "2a", 0.3825, 0, 0.2122], ["Zn", "2a", 0.719, 0, 0.0306], ["Zn", "2a", 0.7181, 0, 0.4162]], "relaxed_in": "r²SCAN", "starting_structure": "a calculated one from the Alexandria database"}, "values": {"sites": {"Y1": {"Vzz_1e21_V_per_m2": 3.76, "asymmetry": 0.05}, "Y2": {"Vzz_1e21_V_per_m2": -2.61, "asymmetry": 0.22}, "Rh": {"Vzz_1e21_V_per_m2": 8.44, "asymmetry": 0.68}, "Zn1": {"Vzz_1e21_V_per_m2": 2.77, "asymmetry": 0.99, "isotope": "67Zn", "quadrupole_coupling_size_MHz": 8.18, "highest_NQR_line_MHz": 2.17}, "Zn2": {"Vzz_1e21_V_per_m2": 6.54, "asymmetry": 0.43, "Vzz_axis": "towards a neighbouring Zn", "isotope": "67Zn", "quadrupole_coupling_size_MHz": 19.3, "highest_NQR_line_MHz": 5.59}, "Zn3": {"Vzz_1e21_V_per_m2": 4.49, "asymmetry": 0.6, "Vzz_axis": "along c (towards a neighbouring Zn)", "isotope": "67Zn", "quadrupole_coupling_size_MHz": 13.2, "highest_NQR_line_MHz": 3.74}}}, "ground_state": {"method": "r²SCAN", "program": "dft", "energy_above_hull_meV_per_atom": 41, "magnetic_order": "none"}, "notes_on_the_results": {"notes": ["At Y1, Y2 and Rh, a coarser mesh of k-points may change the gradient by up to a quarter, or by 0.04 × 10²¹ V/m² where it is small.", "Where the asymmetry is near 1, Vzz's sign and axis say little."]}, "run_times": {"this_property": ["r²SCAN single point with electric field gradients, 2 runs (6 atoms): 26 s (1,728 k-points) and 52 s (3,456 k-points) on 16 vCPUs (AMD EPYC)."]}}